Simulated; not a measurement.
{"film": "amorphous TiSi₂O₆", "guest": "Co", "charge": "0", "method": "Plane-wave PAW DFT in our DFT code, at Γ, in fixed periodic cells with one added atom of the guest. Many starts were proposed by a learned potential, and r²SCAN found every structure here, with a cutoff of 330 eV, coarse grids and a held total spin. Energies are single points at those structures, with a free spin and the program's search for lower electronic states, in r²SCAN, r²SCAN+rVV10 and PBEsol at 570 eV, and in HSE06 and DD-PBE0 at 510 eV. (The cutoffs are smooth, and the program's warnings quote their upper ends, 10% higher.) Another method may prefer another site, spin or path than r²SCAN's. DD-PBE0 is PBE0 with 1/ε∞ of exact exchange, here 0.37. A full shell with a wide gap was tested for a magnetic state only in r²SCAN. There is no spin–orbit coupling, and no thermal or zero-point term. A cell's highest filled and lowest empty Kohn–Sham levels are given where they lie at the guest, shifted for its images, which can put them outside the gap.", "cells": "The film is modelled by 5 periodic cells, with no surface, which were chosen from 8 for a low energy and a wide gap. They were quenched from the melt, with springs to keep hot anions from pairing: 3 by the learned potential NEP89, under 1 GPa, at a median of about 10 K/ps and 2 by the learned potential PET-MAD-S 1.6 at a median of about 300 K/ps. The learned potential PET-MAD-S 1.6 then annealed each briefly and kept whichever of 210 or more local disturbances lowered it, and r²SCAN+rVV10 relaxed it to zero stress. This record uses 2 of them.", "check_against_measurements": "This film and charge haven't been checked. In the method's main check, which it missed, singly charged ions' barriers in SiO₂ and As₂Se₃ were about a quarter too low. Six looser comparisons were from 56% too low to 31% too high, and four disputed or doubtful measurements were missed by factors of 2 to 9.", "known_errors": "Cells' barriers scatter by a median 21% of their mean. A missed chain leaves a barrier too high, and a missed site too low. Searched twice as hard from another seed, 11 barriers under 2.8 eV moved by a mean of 7% (37% at worst). Higher ones are usually too high: 11 moved by a mean of 12% (39% at worst), mostly downwards. The RPA, at r²SCAN's structures, differed from 113 full shells' barriers by a mean of 4%, and VASP's r²SCAN from 14 barriers by 1%. In cells four times as large, 9 barriers at charge +1 moved by a mean of 1.4%, and 3 other saddles weren't found again. Real films have rarer and deeper traps, and other defects, than a few small cells do.", "film_alone": {"atoms_in_a_cell": {"O": 72, "Si": 24, "Ti": 12}, "density_g_per_cm3": 2.47, "r²SCAN_permittivity_at_Γ_as_a_median_of_three_cells": {"static": 5.7, "optical": 2.7}, "gap_at_Γ_eV": {"r²SCAN": 3.78, "r²SCAN+rVV10": 3.78, "PBEsol": 3.38, "HSE06": 5.08, "DD-PBE0": 7.1}}, "definitions": "A cell's barrier is the highest top on the lowest chain of hops found that takes the guest from its lowest site to a site at least 10 Å away, and counts from the lowest site. The search, in r²SCAN, pulled the guest from the low sites in many directions, ran elastic bands between some of them, converged the saddles that mattered, and relaxed to both sides of each. The other methods were run only at the first site and r²SCAN's one or two highest tops, so they can miss their own highest. It's that atom's own barrier, with no field and no other defect. The charge is the whole cell's, and the barrier has no correction for its images. The film's strain energy is that of its atoms as they stand, with the guest taken away, over the untouched film. Its lasting change compares the last site with the first, each emptied and relaxed. Two of the film's atoms count as bonded up to 0.33 Å over their covalent radii's sum, unless both are Si, Ge, B or P and they share two or more N, O or C neighbours. A bond is listed as broken or made only if their distance also changes by over 0.5 Å, and a metal's contacts with metals, Si or Ge aren't listed.", "this_charge's_mean_energy_over_the_stablest_at_mid-gap_eV": {"r²SCAN": 1.78, "HSE06": 2.63}, "mean_barrier_eV": {"r²SCAN": 0.97, "r²SCAN+rVV10": 0.97, "PBEsol": 1.58, "HSE06": 0.49, "DD-PBE0": 0.14}, "methods_spread_percent_of_r²SCAN's": 148, "methods_agree_on_the_cells'_order": false, "rates": {"about": "log₁₀ of the rate a second of such a move, from each method's mean barrier, with an assumed prefactor of 10¹³ a second, no field, and the film and the charge unchanged. An error of 0.2 eV is 1.5 powers of ten at 400 °C.", "100 °C": {"r²SCAN": -0.1, "r²SCAN+rVV10": -0.1, "PBEsol": -8.3, "HSE06": 6.4, "DD-PBE0": 11.1, "r²SCAN's_slowest_and_fastest_cells": [-3.3, 3.2]}, "400 °C": {"r²SCAN": 5.7, "r²SCAN+rVV10": 5.7, "PBEsol": 1.2, "HSE06": 9.3, "DD-PBE0": 12.0, "r²SCAN's_slowest_and_fastest_cells": [4.0, 7.5]}}, "by_cell": {"cell 1": {"search": "227 pulls and 8 bands met 106 sites and 16 converged saddles, in 7,282 force calls, of which the last 3,802 gained little or nothing.", "barrier_eV": {"r²SCAN": 1.21, "r²SCAN+rVV10": 1.21, "PBEsol": 2.25, "HSE06": 0.4, "DD-PBE0": -0.21}, "r²SCAN": {"lowest_site": {"film's_bonds_changed": {"made": {"Ti–O": 1}}, "neighbours_Å": "O 1.77, O 1.80, O 2.00", "guest's_Bader_charge_e": 0.51, "cell's_moment_μB": 1.0, "guest's_Hirshfeld_moment_μB": 1.29, "highest_filled_level": {"over_the_film's_valence_edge_eV": 2.13, "share_on_the_guest": 0.74}, "film's_strain_energy_eV": 1.8, "atoms_within_3.6_Å_of_the_guest_xyz": "O 1.44 -0.08 1.02; O -1.32 0.59 -1.08; O 0.93 -1.27 -1.23; Ti -2.20 0.95 0.56; Ti -0.11 2.03 -1.59; Ti 0.78 1.16 2.19; Ti 2.65 -0.72 -0.59; O -1.30 1.59 2.18; Ti -0.06 -2.24 -2.40; O -3.15 -0.55 0.85; O 0.72 3.26 -0.55; O 3.11 1.01 -0.90; O 0.98 1.49 -2.93; O -1.56 -2.74 -1.52"}, "highest_top": {"distance_from_the_lowest_site_Å": 7.7, "film's_bonds_changed_since_then": "none", "neighbours_Å": "O 1.96, O 2.05, O 2.49", "guest's_Bader_charge_e": 0.9, "cell's_moment_μB": 1.0, "guest's_Hirshfeld_moment_μB": 1.96, "film's_strain_energy_eV": 1.29, "atoms_within_3.6_Å_of_the_guest_xyz": "O -1.87 -0.45 0.35; O 0.78 -0.31 -1.87; O 0.97 2.09 -0.94; O 1.22 -2.31 -0.34; O -0.40 2.35 1.29; Ti -1.42 -1.46 1.87; Si 0.82 -1.92 -1.88; O -0.34 -0.47 2.83; Si -0.20 2.96 -0.20; O 2.14 -0.46 2.15; Ti 0.78 1.37 -2.81; O -1.63 2.73 -0.95; O -0.68 -2.39 -2.24; O -0.65 -3.03 1.39; O 3.39 0.39 -0.02"}, "hops": [{"top_eV": 0.63, "top_is": "the highest point of a pull or a band, as no saddle converged", "neighbours_at_the_top_Å": "O 1.92, O 1.92, O 2.02", "next_site_eV": 0.38, "neighbours_there_Å": "O 2.02, O 2.02, O 2.19, O 2.20, O 2.34", "guest_moves_Å": 1.2, "film's_largest_move_Å": 0.6}, {"top_eV": 0.89, "top_is": "the highest point of a pull or a band, as no saddle converged", "neighbours_at_the_top_Å": "O 1.83, O 1.97", "next_site_eV": 0.6, "neighbours_there_Å": "O 1.87, O 1.93, O 2.13", "guest_moves_Å": 3.0, "film's_largest_move_Å": 0.5, "lesser_sites_passed": 2}, {"top_eV": 1.09, "neighbours_at_the_top_Å": "O 1.90, O 2.22, O 2.38, O 2.39", "next_site_eV": 0.46, "neighbours_there_Å": "O 1.82, O 1.88", "guest_moves_Å": 4.0, "film's_largest_move_Å": 0.5, "lesser_sites_passed": 1}, {"top_eV": 1.17, "neighbours_at_the_top_Å": "O 1.85, O 1.90", "next_site_eV": 0.95, "neighbours_there_Å": "O 1.87, O 1.97, O 2.18", "guest_moves_Å": 3.1, "film's_largest_move_Å": 0.5, "lesser_sites_passed": 2}, {"top_eV": 1.21, "neighbours_at_the_top_Å": "O 1.96, O 2.05, O 2.49", "next_site_eV": 0.62, "neighbours_there_Å": "O 1.99, O 2.05, O 2.07, O 2.32", "guest_moves_Å": 1.8, "film's_largest_move_Å": 0.4}, {"top_eV": 0.89, "neighbours_at_the_top_Å": "O 1.94, O 1.99, O 2.04, O 2.47", "next_site_eV": 0.48, "neighbours_there_Å": "O 1.90, O 1.98, O 2.01, O 2.10", "guest_moves_Å": 2.5, "film's_largest_move_Å": 0.6, "lesser_sites_passed": 2}], "film's_bonds_changed_at_the_end": {"broken": {"Ti–O": 1}}, "lasting_change_in_the_film_eV": 0.04}}, "cell 2": {"search": "283 pulls and 12 bands met 102 sites and 35 converged saddles, in 8,187 force calls, of which the last 4,006 gained little or nothing.", "barrier_eV": {"r²SCAN": 0.73, "r²SCAN+rVV10": 0.74, "PBEsol": 0.91, "HSE06": 0.58, "DD-PBE0": 0.5}, "r²SCAN": {"lowest_site": {"film's_bonds_changed": "none", "neighbours_Å": "O 1.98, O 2.02, O 2.13, O 2.21", "guest's_Bader_charge_e": 0.93, "cell's_moment_μB": 1.0, "guest's_Hirshfeld_moment_μB": 1.97, "film's_strain_energy_eV": 1.31, "atoms_within_3.6_Å_of_the_guest_xyz": "O 1.19 1.33 -0.84; O 1.12 -0.50 1.61; O -1.15 -0.36 -1.76; O -1.44 1.30 1.05; Ti 2.35 1.19 0.58; Si 2.36 -1.49 1.11; O -1.59 2.17 -1.49; Si -1.22 1.05 -2.61; Si -2.38 2.06 -0.08; O 1.82 -2.72 0.21; Si -1.95 0.75 2.54; O 3.28 -0.40 0.34; O -2.57 -0.70 2.20; Ti -2.03 -2.01 -2.02; O 0.23 1.33 -3.29; O -0.67 0.62 3.47"}, "highest_top": {"distance_from_the_lowest_site_Å": 8.1, "film's_bonds_changed_since_then": "none", "neighbours_Å": "O 1.86, O 1.98", "guest's_Bader_charge_e": 0.79, "cell's_moment_μB": 1.0, "guest's_Hirshfeld_moment_μB": 1.94, "film's_strain_energy_eV": 1.11, "atoms_within_3.6_Å_of_the_guest_xyz": "O 0.80 -1.66 0.27; O -0.72 0.79 -1.66; O 0.69 -0.62 2.66; O 0.16 -1.57 -2.37; Si 1.41 -1.81 1.77; Si -1.57 2.16 -1.27; Si -0.75 -0.37 -2.90; O -2.73 1.67 -0.26; O 1.41 2.87 0.79; Ti 1.22 -2.74 -1.37; O -0.73 3.25 -0.49"}, "hops": [{"top_eV": 0.65, "neighbours_at_the_top_Å": "O 1.82, O 1.94, O 2.32", "next_site_eV": 0.21, "neighbours_there_Å": "O 2.06, O 2.07, O 2.14, O 2.25, Ti 2.46", "guest_moves_Å": 3.0, "film's_largest_move_Å": 0.5}, {"top_eV": 0.57, "neighbours_at_the_top_Å": "O 2.07, O 2.12, O 2.14, Ti 2.37, O 2.39", "next_site_eV": 0.13, "neighbours_there_Å": "O 1.95, O 2.03, O 2.08, O 2.19", "guest_moves_Å": 2.3, "film's_largest_move_Å": 0.6}, {"top_eV": 0.56, "top_is": "the highest point of a pull or a band, as no saddle converged", "neighbours_at_the_top_Å": "O 1.93, O 1.97, O 2.11", "next_site_eV": 0.36, "neighbours_there_Å": "O 1.95, O 2.04, O 2.16, O 2.21", "guest_moves_Å": 1.9, "film's_largest_move_Å": 0.4, "lesser_sites_passed": 1}, {"top_eV": 0.69, "neighbours_at_the_top_Å": "O 1.93, O 2.06, O 2.12", "next_site_eV": 0.55, "neighbours_there_Å": "O 1.82, O 1.93, O 2.16", "guest_moves_Å": 3.1, "film's_largest_move_Å": 0.4, "lesser_sites_passed": 2}, {"top_eV": 0.73, "neighbours_at_the_top_Å": "O 1.86, O 1.98", "next_site_eV": 0.53, "neighbours_there_Å": "O 2.02, O 2.18, O 2.30, O 2.51", "guest_moves_Å": 1.3, "film's_largest_move_Å": 0.3}, {"top_eV": 0.69, "neighbours_at_the_top_Å": "O 2.03, O 2.06, O 2.39, O 2.41", "next_site_eV": 0.42, "neighbours_there_Å": "O 1.89, O 1.99, O 2.22", "guest_moves_Å": 1.7, "film's_largest_move_Å": 0.4}], "film's_bonds_changed_at_the_end": "none", "lasting_change_in_the_film_eV": 0.0}}}, "doubts": ["Some of these results are doubtful; see the notes after them."], "notes_on_the_results": {"doubts": ["At the highest top in cell 1, in r²SCAN, r²SCAN+rVV10 and PBEsol, an electron lies in the film, away from the guest.", "At the highest top in cell 1, in HSE06 and DD-PBE0, much of the spin lies in the film, away from the guest.", "At the lowest site in cell 2, in r²SCAN, r²SCAN+rVV10, PBEsol and HSE06, an electron lies in the film, away from the guest.", "At the lowest site in cell 2, in DD-PBE0, much of the spin lies in the film, away from the guest.", "At the highest top in cell 2, in r²SCAN, r²SCAN+rVV10, PBEsol, HSE06 and DD-PBE0, an electron lies in the film, away from the guest."]}, "run_times": ["further relaxations at one charge, in r²SCAN at the searches' cutoff, in our DFT code, 2 runs (109 atoms): 229 to 233 s each on one H100.", "a stretch of the search for hops, in r²SCAN at the searches' cutoff, in our DFT code, 2 runs (109 atoms): 2,898 to 3,702 s each on one H100.", "single points in r²SCAN, with the search for lower states, in our DFT code, 7 runs (108 to 109 atoms): 122 to 1,482 s each on 8 vCPUs (AMD EPYC 9755).", "single points in r²SCAN, then r²SCAN+rVV10, then PBEsol, with the search for lower states, in our DFT code, 6 runs (109 atoms): 411 to 646 s each on 8 vCPUs (AMD EPYC 9755, Intel Xeon 6975P-C).", "single points in HSE06, then DD-PBE0, with the search for lower states, in our DFT code, 6 runs (109 atoms): 49 to 81 s each on one H100.", "relaxations of the film with the guest taken out, in r²SCAN at the searches' cutoff, in our DFT code, 2 runs (108 atoms): 170 to 207 s each on 4 vCPUs (AMD EPYC 9755)."]}